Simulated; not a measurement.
{"formula": "Mg2TeSe", "space_group": "Cm", "property": "point defect", "of": {"defect": "interstitial Te"}, "method": {"name": "HSE06 supercell at one k-point, with the atoms held where r²SCAN+rVV10 left them after a search in PBEsol, and corrected for its size", "program": "VASP 6.6.1, with our DFT code for the band gap and the permittivities, and pydefect 0.10.1 for the correction"}, "notes": ["Charges from +4 to −2 were calculated, in a supercell of 48 atoms whose images lie 11.5 Å apart. There, at one mean-value k-point, away from Γ, VASP relaxed 35 defect structures with PBEsol, and then, with r²SCAN+rVV10, the best at each charge that the defect held. A relaxation stops, often at its first step in the second functional, once it is predicted to gain under 4 meV more in the first or 8 meV in the second, and that gain is counted. One that runs out of steps may have up to 50 meV left. The size correction (after Kumagai and Oba) uses a static permittivity of 7.0 to 7.1 by axis.", "The remaining notes are on the crystal's structure and ground state.", "The gap in r²SCAN+rVV10 is typically 20 to 30% too narrow, by our tests.", "With spin–orbit coupling a gap in r²SCAN+rVV10 is usually too narrow, so it needn't be nearer the real one than the gap without."], "caution": "Some of these results are doubtful; see the notes after them.", "values": {"host_band_gap_eV": 3.01, "stable_charges": [2, 0, -1], "transition_levels": [{"charges": "+2/0", "above_valence_band_eV": 0.79, "below_conduction_band_eV": 2.23}, {"charges": "0/-1", "above_valence_band_eV": 2.88, "below_conduction_band_eV": 0.13}]}, "structure": {"cell": {"a": 14.476, "b": 4.377, "c": 7.567, "beta": 100.3}, "sites": [["Mg", "2a", 0, 0, 0], ["Mg", "2a", 0.2345, 0, 0.7426], ["Mg", "2a", 0.4795, 0, 0.4596], ["Mg", "2a", 0.7451, 0, 0.2121], ["Te", "2a", 0.4294, 0, 0.7971], ["Te", "2a", 0.6741, 0, 0.5307], ["Se", "2a", 0.1814, 0, 0.0488], ["Se", "2a", 0.9257, 0, 0.2862]], "relaxed_in": "r²SCAN+rVV10", "starting_structure": "a calculated one from the Alexandria database"}, "ground_state": {"method": "r²SCAN+rVV10", "program": "our DFT code", "energy_above_hull_meV_per_atom": 26, "magnetic_order": "none"}, "notes_on_the_results": {"notes": ["VASP then ran HSE06 on five of the defect's structures and on the perfect cell, with the atoms held. Those are the states that were stable in r²SCAN or might become so, and the hybrid hasn't tested any other charge. The valence-band top is the perfect cell's highest level, moved by r²SCAN's step from its k-point to the true top, and the gap of 3.0 eV is HSE06's by our DFT code. These values leave out spin–orbit coupling, which narrows the ground state's gap by 0.10 eV.", "As the Fermi level rises through the gap, the defect's charge goes from +2 to 0, then −1. (+2/0) lies 0.79 eV above the valence-band top and 2.23 eV below the conduction-band bottom. It takes more than one electron at once (negative U), and there the charge +1 lies 0.18 eV higher. (0/−1) lies 2.88 eV above the valence-band top and 0.13 eV below the conduction-band bottom.", "Counting from the valence-band top, the study from r²SCAN+rVV10's energies, in the same gap, has (+2/0) at 0.79 eV; (0/−1) at 2.80 eV.", "At a charge of −1, with one unpaired electron and 74% of the atoms' spin on two Te, it has 4 Mg at 2.70 to 3.17 Å and 1 Te at 3.13 Å, and one Te atom has moved 1.5 Å away from it. At a charge of 0, it has 2 Mg at 2.68 to 2.93 Å and 2 Te at 2.73 to 3.26 Å, and one Te atom has moved 1.2 Å away from it. At a charge of +2, it has 2 Te at 2.82 Å, 2 Mg at 3.05 to 3.40 Å and 1 Se at 3.15 Å, and one Mg atom has moved 2.2 Å away from it.", "Not every starting structure settled in the search for a distortion that traps a hole at a charge of −2, so a lower state at a charge of −1 may have been missed.", "Each charge's spin was chosen at a k-point that splits degenerate levels, and in PBEsol unless another came close there, so a higher one may be the true one. Only its likeliest places were calculated, so a lower one may have been missed. At a charge of +2 it has pushed one Mg so far that it may have taken that atom's site, and left that atom as the interstitial. The two may then cost less apart. Only the nearest neighbours are listed, so longer bonds may be left out.", "HSE06 often makes so wide a gap too narrow, by a few tenths of an eV or, in the widest, by over 2 eV, so levels may lie further from one edge or both than is given, and one just inside the true gap may be missed.", "Another form of this crystal is 3 meV per atom lower, so this one may be unstable to a distortion that this supercell can't hold."], "on_the_method": {"known_error": "This sort of defect wasn't checked systematically, but donors' levels deeper than 0.1 eV were 0.3 eV from measured ones on average, and anion vacancies' 0.5 eV."}}, "run_times": {"this_property": ["Our DFT code, r²SCAN single point, 2 runs (8 atoms): 9 s (48 k-points) and 21 s (160 k-points) on 4 vCPUs (AMD EPYC).", "Our DFT code, r²SCAN single point with band energies, 3 runs (8 atoms, 48 k-points): from 12 s (bands at 16 k-points) to 26 s (bands at 97 k-points) on 4 vCPUs (AMD EPYC), summing to 50 s.", "Our DFT code, HSE06 single point with band energies (8 atoms, 48 k-points, bands at 1 k-point): 46 s on 16 vCPUs (AMD EPYC).", "Our DFT code, r²SCAN single point with band energies (8 atoms, 80 k-points, bands at 4 k-points): 24 s on 4 vCPUs (Intel Xeon).", "Our DFT code, r²SCAN DFPT Γ-point phonons, permittivity and Born charges with their ground state (8 atoms, 72 k-points, further k-points of its own for the field's response): 55 s on 16 vCPUs (Intel Xeon).", "pydefect, finite-size charge corrections, 44 runs: 1 to 3 s each on 4 vCPUs, summing to 88 s.", "Its runs, timed or not, include those on the perfect crystal, and the semilocal search for the defect's structures."]}}